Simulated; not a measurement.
{"formula": "CaO2", "space_group": "I4/mmm", "property": "refractive index and optical absorption", "method": {"name": "r²SCAN by independent particles, moved to HSE06's gap, without excitons, local fields, phonons or spin–orbit coupling", "program": "dft", "known_error": "In our tests on 54 crystals with direct gaps over 1.2 eV, it missed the refractive index measured below the gap by 3% on average, while Abbe numbers were about a quarter too high, and absorption near the edge was often only half the measured."}, "notes": ["Local fields, which are strong in a molecule or a molecular ion, would lower the index most along its bonds, and can halve the birefringence.", "Coordinates of k are in the reciprocal axes of the conventional cell.", "The remaining notes are on the crystal's structure and ground state.", "A real form can lie above another if it is made at high pressure or temperature. DFT can also misrank two forms, as r²SCAN puts rutile above anatase, and hcp Co above bcc.", "The gap in r²SCAN is typically 20 to 30% too narrow, by our tests."], "values": {"refractive_index_at_long_wavelengths": 1.77, "electronic_permittivity": 3.13, "refractive_index_at_589_nm": 1.79, "refractive_index_at_589_nm_by_polarisation": {"across c": 1.73, "along c": 1.91}, "birefringence_at_long_wavelengths": 0.166, "birefringence_at_589_nm": 0.174, "abbe_number": 49, "onset_of_direct_absorption_at_1_per_μm_eV": 5.13, "onset_above_band_gap_eV": 0.1, "onset_of_direct_absorption_at_10_per_μm_eV": 5.78, "direct_absorption_at_589_nm_per_μm": 0, "efficiency_of_an_ideal_solar_cell_0.5_μm_thick_by_direct_absorption_percent": 0.0}, "measured": ["Measured: refractive index 1.895 (tetragonal, at 589 nm)."], "structure": {"cell": {"a": 3.268, "c": 6.734}, "sites": [["Ca", "2a", 0, 0, 0], ["O", "4e", 0, 0, 0.389]], "relaxed_in": "r²SCAN", "starting_structure": "a calculated one from the Materials Project"}, "ground_state": {"method": "r²SCAN", "program": "dft", "energy_above_hull_meV_per_atom": 80, "magnetic_order": "none"}, "notes_on_the_results": {"notes": ["Every transition is moved up by 1.35 eV, which makes the least direct gap 5.05 eV, as in HSE06. That is also its band gap, to within 0.02 eV.", "The transition across r²SCAN's least direct gap, at the zone-boundary point k = (0, 0, 1), is forbidden or nearly so: its Kane energy 2|p|²/m is under 0.01 eV. No transition at that point up to 3.0 eV higher has a mean Kane energy of 1 eV.", "Some polarisation reaches 1 per μm at 5.12 eV, and at 5.27 eV all of them do, a spread of 0.15 eV. By axis, it is first reached at 5.12 eV across c and 5.27 eV along c.", "Up to 12 eV, the mean ε₂, smoothed, has peaks of 1.2 at 6.2 eV, 4.9 at 9.1 eV and 8.1 at 10.8 eV.", "The onsets share the error of HSE06's gap. In our tests on crystals other than halides to which it gave 4 to 6 eV, HSE06 missed 14 measured band gaps by 0.4 eV on average, nearly always too narrow, and 28 edges of absorption by as much, either way.", "The remaining notes are on the crystal's structure and ground state.", "The crystal lies 80 meV per atom above another structure of this formula, one from OQMD in space group C2/c."]}, "run_times": {"this_property": ["HSE06 single point with band energies (3 atoms, 128 k-points, bands at 3 k-points): 7 s on 16 vCPUs (Intel Xeon).", "r²SCAN single point with independent-particle optics, 2 runs (3 atoms, 432 k-points): 2 s (1 k-point for the optics, 11 empty bands) and 6 s (15 empty bands) on 4 vCPUs (AMD EPYC).", "Together these used 2.4 vCPU-minutes."]}}